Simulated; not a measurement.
{"formula": "MgFeAlCr3O8", "space_group": "P1", "property": "Bader charges", "method": {"name": "r²SCAN+U (U = 2.5 eV on Fe and 1 eV on Cr), with Bader's analysis of the density", "program": "our DFT code", "known_error": "In our tests on over 100 crystals, our DFT code's and VASP's mean charges of an element differed by 0.01 e in the median, and by about 0.3 e at most, in perchlorates, where our DFT code's match a calculation with all the electrons."}, "notes": ["Sites are numbered by element in the order of the structure's list, and are given only where an element's atoms differ by 0.05 e or more.", "A Bader charge is not an oxidation state: in a salt it's usually smaller, and in an alloy it also counts how the atoms share the space.", "Our own script averages the atoms' charges, and gives any maximum of the density on a bond between two like atoms of a non-metal or metalloid to those atoms.", "The remaining notes are on the crystal's structure and ground state.", "In our tests on oxides, the gap in r²SCAN with a U missed measured ones by 0.5 eV on average, and was about as often too wide as too narrow.", "r²SCAN+U can choose the wrong magnetic order, or give one to a crystal that really has none.", "With a U, an order of the d orbitals can distort a crystal far more than it really does."], "caution": "The crystal's structure or ground state is in some doubt; see the notes after the results.", "structure": {"cell": {"a": 5.839, "b": 5.862, "c": 5.866, "alpha": 60.04, "beta": 60.52, "gamma": 89.72}, "sites": [["Mg", "1a", 0, 0, 0], ["Fe", "1a", 0.2434, 0.7534, 0.499], ["Al", "1a", 0.6239, 0.3755, 0.2494], ["Cr", "1a", 0.1236, 0.3758, 0.2487], ["Cr", "1a", 0.6241, 0.8767, 0.7475], ["Cr", "1a", 0.6258, 0.374, 0.746], ["O", "1a", 0.3842, 0.611, 0.777], ["O", "1a", 0.3951, 0.611, 0.2221], ["O", "1a", 0.3972, 0.1678, 0.2205], ["O", "1a", 0.4101, 0.1461, 0.7083], ["O", "1a", 0.8322, 0.603, 0.7901], ["O", "1a", 0.8539, 0.5895, 0.2683], ["O", "1a", 0.8551, 0.1419, 0.2699], ["O", "1a", 0.868, 0.1361, 0.7221]], "relaxed_in": "r²SCAN+U (U = 2.5 eV on Fe and 1 eV on Cr)", "starting_structure": "a calculated one from the Materials Project"}, "values": {"mean_charges_e": {"Mg": 1.75, "Fe": 1.44, "Al": 2.58, "Cr": 1.85, "O": -1.41}, "charges_of_unlike_sites_e": {"O1": -1.28, "O2": -1.41, "O3": -1.41, "O4": -1.48, "O5": -1.41, "O6": -1.48, "O7": -1.48, "O8": -1.36}, "mean_basin_volumes_Å3": {"Mg": 5.2, "Fe": 11.4, "Al": 3.2, "Cr": 7.7, "O": 12.6}}, "ground_state": {"method": "r²SCAN+U", "program": "our DFT code", "energy_above_hull_meV_per_atom": 4, "magnetic_order": "antiferromagnetic"}, "notes_on_the_results": {"notes": ["The remaining notes are on the crystal's structure and ground state.", "The crystal's structure is within 0.1 Å of space group R3m.", "The crystal's relaxation began in space group R3m with 14 atoms in the primitive cell, and didn't keep that symmetry.", "In rougher runs, whose k-points may differ, another magnetic order lies only 1.9 meV per Fe or Cr atom above the one that is given, and has a gap in r²SCAN+U that is about 0.3 eV narrower."]}, "run_times": {"this_property": ["Our DFT code, r²SCAN+U single point with Bader charges (28 atoms, 168 k-points, spin-polarised): 2.9 min on 16 vCPUs (AMD EPYC)."]}}